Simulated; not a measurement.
{"formula": "FrPuF6", "space_group": "R-3", "property": "band gap", "method": {"name": "HSE06, without phonons or spin–orbit coupling", "program": "The DFT code, with its own PAW data", "known_error": "We have no test on such magnets, and in our tests on four magnetic dioxides of actinides HSE06 missed the measured gap by 0.3 eV on average."}, "notes": ["Spin–orbit coupling, which is left out, splits a partly filled f shell, and may change this gap markedly.", "The remaining notes are on the crystal's structure and ground state.", "Nearly all the compounds of Fr from which the hull is built are copies of like elements' compounds, so a missing competing phase is likelier than usual.", "A partly filled 5f shell has several states in r²SCAN, and a calculation can end in one that is up to 0.1 eV per atom above the lowest, with another gap and another ranking of the magnetic orders.", "r²SCAN puts the filled 5f levels of plutonium too high and the empty ones too low, so the real gap may be much wider than r²SCAN's, as it was by 1.5 to 2 eV in our tests of three dioxides.", "r²SCAN can choose the wrong magnetic order, or give one to a crystal that really has none."], "caution": "The crystal's structure or ground state is in some doubt; see the notes after the results.", "structure": {"cell": {"a": 8.12, "c": 8.43}, "sites": [["Fr", "3a", 0, 0, 0], ["Pu", "3b", 0, 0, 0.5], ["F", "18f", 0.0451, 0.2227, 0.6459]], "relaxed_in": "r²SCAN", "starting_structure": "a guess, made by putting other elements into another crystal's structure, with its cell estimated from like compounds, by learned potentials and a fit to DFT's volumes"}, "values": {"band_gap_eV": 3.87, "gap_type": null, "least_direct_gap_eV": null, "band_gap_with_spin_orbit_eV": null}, "ground_state": {"method": "r²SCAN", "program": "dft", "energy_above_hull_meV_per_atom": 0, "band_gap_eV": 1.64, "band_gap_with_spin_orbit_eV": 1.55, "magnetic_order": "ferromagnetic", "kind_of_order_is_decided_in_this_method": false}, "notes_on_the_results": {"notes": ["By itself the majority spin has a gap of 3.87 eV, and the minority spin one of 5.52.", "The band edges were sought over the whole zone, but the least direct gap wasn't.", "HSE06's state is the lowest that the DFT code found in a search among other orbitals, spin states and valences, in the ground state's cell and magnetic order.", "It lies 121 meV per atom below the state that HSE06 reaches without a search, which has no gap.", "The search can miss a lower state, and doesn't try orders of the charges or orbitals that need a larger cell.", "The gap is from a k-mesh of 54 points, and changes by under 1% on one of 128.", "HSE06 with spin–orbit coupling isn't set up here for magnets. The change that the coupling makes in r²SCAN would leave a gap of 3.78 eV, but what it does to this partly filled shell there needn't hold in HSE06.", "The remaining notes are on the crystal's structure and ground state.", "The ground state's moments on plutonium are the spins alone, without the orbital moments that spin–orbit coupling brings. The real moments on plutonium, and their order, may be quite different, or they may vanish.", "The magnetic order is undecided, since the lowest states are too close to rank with confidence."]}, "run_times": {"this_property": ["HSE06 single point (8 atoms, 54 k-points, spin-polarised): 19 s on 16 vCPUs (Intel Xeon).", "HSE06 search for a lower state of the electrons (8 atoms, 54 k-points, spin-polarised): 7.5 min on 16 vCPUs (Intel Xeon).", "HSE06 single point with a search for the band edges (8 atoms, 54 k-points, spin-polarised): 21 s on 16 vCPUs (Intel Xeon).", "HSE06 single point with a search for the band edges, on a denser k-mesh (8 atoms, 128 k-points, spin-polarised): 34 s on 16 vCPUs (Intel Xeon).", "Together these used 2.3 vCPU-hours."]}}